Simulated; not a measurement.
{"formula": "TbHoO2Br2", "space_group": "P4mm", "property": "band gap", "method": {"name": "HSE06, without phonons or spin–orbit coupling", "program": "our DFT code", "known_error": "In our tests on crystals other than halides to which it gave 4 to 6 eV, HSE06 missed 14 measured band gaps by 0.4 eV on average, nearly always too narrow, and 28 edges of absorption by as much, either way."}, "notes": ["Real 4f levels can lie within the gap, and absorb light below it.", "The remaining notes are on the crystal's structure and ground state.", "Tb and Ho are calculated as trivalent, with their 4f electrons held in the core, so those moments and levels are left out. Their PAW files are pslibrary's, regenerated with an added f projector that was set by agreement with VASP."], "values": {"band_gap_eV": 5.57, "gap_type": "direct", "valence_top_at": "Γ", "conduction_bottom_at": "Γ", "least_direct_gap_eV": 5.57}, "structure": {"cell": {"a": 3.818, "c": 8.205}, "sites": [["Tb", "1a", 0, 0, 0], ["Ho", "1b", 0.5, 0.5, 0.2759], ["O", "2c", 0.5, 0, 0.1408], ["Br", "1a", 0, 0, 0.4738], ["Br", "1b", 0.5, 0.5, 0.8036]], "relaxed_in": "r²SCAN+rVV10", "starting_structure": "a calculated one from the Open Quantum Materials Database"}, "ground_state": {"method": "r²SCAN+rVV10", "program": "our DFT code", "energy_above_hull_meV_per_atom": 1, "band_gap_eV": 4.84, "magnetic_order_without_4f_moments": "none"}, "notes_on_the_results": {"notes": ["The remaining notes are on the crystal's structure and ground state.", "Tb's filled 4f level can really lie above the anions' bands, and narrow the gap greatly. Tb₂O₃'s measured optical gap is 3.8 eV (quoted by Gillen et al., arXiv:1208.0503), while in our test HSE06 gave 5.1 with Tb's 4f shell frozen."]}, "run_times": {"this_property": ["Our DFT code, HSE06 single point with band energies (6 atoms, 75 k-points, bands at 3 k-points): 30 s on 16 vCPUs (Intel Xeon)."]}}